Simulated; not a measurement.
{"step": "MoCp(CO)2* → MoCp(CO)* + CO*", "abbreviations": {"Cp": "cyclopentadienyl, C5H5"}, "face": "Mo(110)", "about": "Part of a network of reactions for the thermal atomic layer deposition of Mo on itself. The slab was cut from the crystal at rev-vdW-DF2's lattice (a = 3.149 Å), and is 6.7 Å thick, with its lowest 50% of atoms held. In rev-vdW-DF2's tests of this slab with Cl, CO and an adatom, a finer k-mesh than the energies' moved an energy of adsorption by up to 0.03 eV (1.5%), a wider cell (where the site was the same) by 0.02 eV (0.8%), and more held layers by 0.02 eV (0.9%), where the percentages are of those energies' mean size. ", "method": "Plane-wave PAW DFT in our DFT code. rev-vdW-DF2 made the structures and vibrations, from starts that learned potentials proposed, and r²SCAN+rVV10, optB88-vdW and RPBE are single points on those structures. optB88-vdW is close kin to rev-vdW-DF2, so their agreement shows little, and RPBE has no dispersion, so it binds large fragments too weakly. A star marks what is adsorbed. Each fragment is alone in its cell on a clean face, where a film that grows is crowded and rough. Energies are electronic, with no zero-point energy unless they say so. The slab is Mo100, with its lowest 50 atoms held, in a cell of 1.75 nm² by 25 Å, with a dipole correction. Its k-mesh is 2×2 shifted for structures and 3×3 for energies, which are extrapolated from a Gaussian smearing of 0.2 eV. Each energy had a search for lower electronic states. rev-vdW-DF2's also tested for a magnet, and the other methods have spin only where it found one. Wavenumbers are with the slab held still, so by the reduced mass the stretch of a bond to one of its atoms is too low, by up to about half where that atom is much the lighter. Reactants and products are each at their lowest found, and apart, from runs that aren't among those timed here. Atoms count as bonded within 1.22 times the sum of their covalent radii plus 0.1 Å, and hollows of different stacking aren't told apart.", "search": "The learned potential PET-MAD began 18 scans and 40 guesses with the bonds half made, and refined the lowest, which it also tried at 24 other places. Another learned potential climbed from 32 copies of the lowest tops. DFT tried 3 of the lowest paths, and a lower one may exist. Moves between sites and conformers are taken to be faster than the step. One calculator jumped between all these structures, which is the likely cause of any warning on its trajectory's energy.", "known_errors": ["Against 15 barriers of small molecules on Ru, Rh, Ir and NiAl, derived from measurements (three are those of functionals that match molecular beams, one of them RPBE), the mean absolute error was 0.41 eV (46% of the mean size) in rev-vdW-DF2, 0.50 (55%) in r²SCAN+rVV10, 0.35 (39%) in optB88-vdW and 0.16 (18%) in RPBE. On average rev-vdW-DF2 put the 7 from the gas 0.56 eV (77%) too low, the 5 splittings on the surface 0.29 eV (31%) too low and the 3 recombinations 0.28 eV (22%) too high. In rev-vdW-DF2, 29 differences between them of over 0.2 eV (0.87 on average) were 58% off, and 86% had the right sign. So rev-vdW-DF2 missed our pass mark (0.2 eV and 25%, with differences under 50% off and 85% right in sign). RPBE met it. Trends between faces are barely tested. No measured case had a halogen, a precursor or a large ligand, or was on Mo or a silicide.", "In all 26 whole reactions that were checked against tabulated enthalpies (of metal halides, carbonyls and RuO₄), all four methods put the way from the gaseous precursor to the film too far uphill, by a mean 1.6 to 1.9 eV a molecule (47% to 57% of the mean size). Their spread doesn't show this error, and how it's shared among the steps is unknown.", "A random 162 steps were searched again on PET-MAD alone, about three times as hard and from another seed. In rev-vdW-DF2 its top was over 0.1 eV lower (about 14% of a typical barrier) in 24, and that much higher in 11. Only 10 of the lower ones were converged saddles that lead to the products, and those were at most 0.5 eV lower.", "As a test of the program alone, VASP made r²SCAN+rVV10 single points on the same structures for 1099 steps of smaller fragments without spin. Its barriers differed from our DFT code's by a mean 0.004 eV (0.6% of their mean size), and by at most 0.03."], "outcome": "The top is a saddle that was converged on DFT's forces, with a negative curvature along its mode. DFT relaxations from its two sides gave the structures before and after it. Those could stop at 0.05 eV/Å, so either may be a shelf and no true minimum.", "top_above_the_reactants_eV": {"rev-vdW-DF2": 0.92, "r²SCAN+rVV10": 0.96, "optB88-vdW": 0.9, "RPBE": 0.9, "range": "0.06 eV, 7% of their mean size (0.06 eV without RPBE)"}, "reaction_energy_eV": {"rev-vdW-DF2": 0.77, "r²SCAN+rVV10": 0.76, "optB88-vdW": 0.88, "RPBE": 1.12, "range": "0.36 eV, 41% of their mean size (0.12 eV without RPBE)", "signs": "agree"}, "rates": {"about": "By transition-state theory, at kT/h over the highest in free energy of the top and the two sides, with no tunnelling, diffusion or count of equivalent paths. Where two fragments meet, a constant is per site, and is to be multiplied by both coverages. The adsorbate's atoms vibrate harmonically on a rigid slab, with imaginary modes and those under 50 cm⁻¹ raised to that, which understates the entropy of what is loosely bound.", "°C": [200, 300, 400], "forward": {"rev-vdW-DF2_zero_point_change_to_the_top_eV": -0.02, "rev-vdW-DF2_prefactor_over_the_top_at_300_°C_per_s": "9.2e+12", "log10_rate_constant_per_s": {"rev-vdW-DF2": [3.3, 5.1, 6.3], "r²SCAN+rVV10": [2.9, 4.7, 5.9], "optB88-vdW": [3.6, 5.2, 6.4], "RPBE": [2.6, 4.5, 5.9], "range": [1.0, 0.7, 0.5], "range_without_RPBE": [0.7, 0.5, 0.5]}}, "backward": {"rev-vdW-DF2_zero_point_change_to_the_top_eV": 0.14, "rev-vdW-DF2_prefactor_over_the_top_at_300_°C_per_s": "1.3e+13", "log10_rate_constant_per_s": {"rev-vdW-DF2": [10.0, 10.5, 10.9], "r²SCAN+rVV10": [9.5, 10.1, 10.5], "optB88-vdW": [11.4, 11.7, 11.9], "RPBE": [13.0, 13.1, 13.1], "range": [3.5, 3.0, 2.6], "range_without_RPBE": [1.9, 1.6, 1.4]}}}, "in_rev-vdW-DF2": {"apart": {"MoCp(CO)2*": "Mo to 4 Mo; C to 3 Mo (×2); O to 2 Mo (×2)", "MoCp(CO)*": "Mo to 4 Mo; C to 3 Mo (×2); C to 1 Mo (×2); C to 2 Mo (×2); O to 1 Mo", "CO*": "C to 2 Mo; O to 1 Mo"}, "along_the_path": {"before": {"eV_against_the_top_on_the_structures_mesh": -0.09, "parting_Mo1–C12_Å": 2.22, "bonded": "Mo to 4 Mo; C to 3 Mo (×2); O to 2 Mo (×2)"}, "top": {"eV_against_the_top_on_the_structures_mesh": 0.0, "parting_Mo1–C12_Å": 2.69, "bonded": "Mo to 4 Mo; C to 4 Mo; O to 2 Mo (×2); C to 3 Mo"}, "after": {"eV_against_the_top_on_the_structures_mesh": -0.21, "parting_Mo1–C12_Å": 3.24, "bonded": "Mo to 4 Mo; C to 3 Mo (×2); O to 1 Mo; O to 2 Mo"}}, "at_the_top": {"bonds_to_the_slab_Å": {"Mo1–Mo(s)": [2.6, 2.67, 2.98, 3.12], "C12–Mo(s)": [1.98, 2.23, 2.47, 2.64], "O13–Mo(s)": [2.21, 2.41], "C14–Mo(s)": [2.19, 2.22, 2.39], "O15–Mo(s)": [2.14, 2.49]}, "own_bonds_Å": {"Mo1–C2": 2.37, "Mo1–C4": 2.36, "C2–C4": 1.42, "Mo1–C6": 2.33, "C4–C6": 1.43, "Mo1–C8": 2.33, "C6–C8": 1.43, "Mo1–C10": 2.35, "C2–C10": 1.43, "C8–C10": 1.42, "Mo1–C12": 2.69, "C12–O13": 1.32, "Mo1–C14": 2.04, "C14–O15": 1.35}, "bader_charge_e": -1.91, "bader_charges_e": {"Mo1": 0.85, "C2": -0.12, "C4": -0.11, "C6": -0.12, "C8": -0.13, "C10": -0.13, "C12": -0.13, "O13": -1.09, "C14": -0.24, "O15": -1.08}, "work_function_eV": {"clean": 4.84, "with_it": 4.44}, "d_band_centre_of_the_bonded_atoms_when_clean_eV": -0.2, "largest_move_of_a_slab_atom_Å": 0.15, "wavenumbers_cm-1": "114i 37 46 71 129 137 142 151 165 279 305 320 328 339 345 396 423 502 523 578 585 787 794 814 819 828 885 894 991 1000 1046 1049 1066 1104 1156 1246 1344 1347 1404 1416 3137 3138 3149 3150 3159", "structure_Å": "Mo1 0.00 0.00 2.09; C2 0.93 1.51 3.66; H3 1.29 2.50 3.37; C4 1.70 0.31 3.69; H5 2.75 0.22 3.43; C6 0.85 -0.74 4.13; H7 1.14 -1.78 4.26; C8 -0.45 -0.20 4.37; H9 -1.33 -0.75 4.69; C10 -0.40 1.19 4.07; H11 -1.23 1.90 4.13; C12 -1.01 2.38 1.33; O13 -1.17 3.56 1.91; C14 0.43 -1.91 1.51; O15 1.00 -3.09 1.82; Mo(s) 1.81 -1.13 0.00; Mo(s) 0.87 1.39 0.07; Mo(s) -1.07 -1.27 0.01; Mo(s) -1.98 1.25 0.03; Mo(s) -0.01 3.91 0.06; Mo(s) -2.76 3.95 0.14; Mo(s) -0.08 -3.76 0.09; Mo(s) 2.66 -3.79 0.10"}}, "notes": ["Whatever has over nine atoms other than H is in a wider cell than the rest. Each energy is taken against its own cell's clean slab.", "In RPBE the top lies below the reactants or the products, so the barrier is only the rise to the higher of those."], "notes_on_the_results": {"doubts": ["MoCp(CO)* has a ring that lies on the slab, and holds its Mo by only one carbon, so it's well on the way to splitting."]}, "run_times": ["a search for a fragment's poses with the learned potential PET-MAD (115 atoms): 828 s on 16 vCPUs (AMD EPYC).", "a search for a step's saddles with the learned potential PET-MAD (115 atoms): 2,189 s on 16 vCPUs (AMD EPYC).", "rev-vdW-DF2 search for a saddle and its ends in our DFT code, with the learned potential PET-MAD choosing the steps, 2 runs (115 atoms): 1,818 to 3,105 s each on 16 vCPUs (AMD EPYC).", "rev-vdW-DF2 relaxation of a slab in our DFT code (100 atoms): 112 s on 16 vCPUs (AMD EPYC).", "rev-vdW-DF2 single point on a slab in our DFT code, with a search for lower electronic states, 3 runs (100 to 115 atoms): 64 to 701 s each on 16 vCPUs (AMD EPYC).", "r²SCAN+rVV10 single point on a slab in our DFT code, with a search for lower electronic states, 2 runs (100 to 115 atoms): 253 to 411 s each on 16 vCPUs (AMD EPYC).", "optB88-vdW single point on a slab in our DFT code, with a search for lower electronic states, 2 runs (100 to 115 atoms): 78 to 160 s each on 16 vCPUs (AMD EPYC).", "RPBE single point on a slab in our DFT code, with a search for lower electronic states, 2 runs (100 to 115 atoms): 63 to 131 s each on 16 vCPUs (AMD EPYC).", "searches for saddles and their ends with a learned potential, and not DFT (115 atoms): 13 s on one shared H100.", "rev-vdW-DF2 force constants of an adsorbate by finite differences in our DFT code, 3 runs (115 atoms): 1,340 to 1,598 s each on 16 vCPUs (AMD EPYC)."]}